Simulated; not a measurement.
{"formula": "MgO", "space_group": "Fm-3m", "property": "point defect", "of": {"defect": "In on Mg's site"}, "method": {"name": "DD-RSH-CAM supercell at one k-point, with the atoms relaxed from where r²SCAN left them after a search in PBEsol, and corrected for its size, with r²SCAN's changes of energy in a larger supercell of 160 atoms", "program": "VASP 6.6.1, with our DFT code for the band gap and the permittivities, and pydefect 0.10.1 for the correction", "known_error": "Seventeen donors' levels were 0.19 eV from measured ones on average, but the six deeper than 0.1 eV were 0.4 off and the worst 1.7; those tests had no larger supercell and no relaxation in the hybrid. This method failed a later check on impurities of many sorts, though it would have passed without the cases in Ge. It missed 6 of 24 measured levels, and we allowed at most a fifth. With each missed one put at a band edge, it was off by 19% of the gap on average, and a guess of mid-gap by 28%. That leaves out 82 more, which it hadn't settled or hadn't been run for. Of the 17 in hosts other than Ge it missed 3, and was off by 14%, against that guess's 25%."}, "notes": ["Charges from +1 to −1 were calculated, in a supercell of 78 atoms whose images lie 9.9 Å apart. There, at one mean-value k-point, away from Γ, VASP relaxed nine defect structures with PBEsol, and then, with r²SCAN, the best at each charge that the defect held. A relaxation stops, often at its first step in the second functional, once it is predicted to gain under 4 meV more in the first or 8 meV in the second, and that gain is counted. One that runs out of steps may have up to 50 meV left. The size correction (after Kumagai and Oba) uses a static permittivity of 9.8.", "Only the nearest neighbours are listed, so longer bonds may be left out.", "In our tests on nine oxides of Zn, Cd or main-group metals, DD-RSH-CAM's gap was always wider than the measured one, by 0.7 eV on average. So this gap may be too wide, and levels may lie nearer one edge or both than is given.", "The remaining notes are on the crystal's structure and ground state.", "The gap in r²SCAN is typically 20 to 30% too narrow, by our tests."], "caution": "Some of these results are doubtful; see the notes after them.", "values": {"host_band_gap_eV": 8.57, "stable_charges": [1, -1], "further_charges_may_be_stable": true, "transition_levels": [{"charges": "+1/-1", "above_valence_band_eV": 7.38, "below_conduction_band_eV": 1.18}]}, "structure": {"cell": {"a": 4.204}, "sites": [["Mg", "4a", 0, 0, 0], ["O", "4b", 0.5, 0.5, 0.5]], "relaxed_in": "r²SCAN", "starting_structure": "a measured one from the Crystallography Open Database"}, "ground_state": {"method": "r²SCAN", "program": "our DFT code", "energy_above_hull_meV_per_atom": 0, "magnetic_order": "none"}, "notes_on_the_results": {"notes": ["VASP then relaxed the perfect cell and four of the defect's structures in DD-RSH-CAM, on the same lattice. The perfect cell's atoms hardly moved. The valence-band top is the perfect cell's highest level, moved by r²SCAN's step from its k-point to the true top, and the gap of 8.6 eV is DD-RSH-CAM's by our DFT code. DD-RSH-CAM's share of exact exchange falls from 100% at short range to 33% at long range, which is the inverse of the crystal's electronic permittivity, and is half way between at 0.3 Å.", "With r²SCAN, VASP also relaxed the states that are stable or nearly so in a larger supercell, of 160 atoms whose images lie 12.6 Å apart, and corrected them likewise. That changed their energies by −0.03 eV at +1 and −0.01 eV at 0. DD-RSH-CAM wasn't run in that cell, and its energies at those charges are given the same changes.", "As the Fermi level rises through the gap, the defect's charge goes from +1 to −1. (+1/−1) lies 7.38 eV above the valence-band top and 1.18 eV below the conduction-band bottom. It takes more than one electron at once, but there the charge 0 lies 0.03 eV higher, so near that a negative U isn't shown.", "Counting from the valence-band top, the study from r²SCAN's energies, in HSE06's gap of 6.5 eV, has (+1/0) at 4.89 eV. That puts (+1/0) 1.66 eV below HSE06's conduction-band bottom. That study's energy at a charge of 0 isn't plain r²SCAN's, whose self-interaction tends to spread a carrier. The trapped electron's energy is taken from its orbital, as calculated in the same structure without that carrier. Not all of that study's levels are settled.", "At a charge of +1, it has 6 O at 2.14 Å, where Mg had 6 O at 2.10 Å. At a charge of −1, it has 6 O at 2.35 Å, where Mg had 6 O at 2.10 Å.", "The defect's own relaxation in DD-RSH-CAM gained 0.01 eV at +1, 0.02 eV at 0 and 0.02 eV at −1. With self-interaction taken out, the study in r²SCAN traps an electron 1.66 eV from the conduction-band bottom, at a charge of 0. Methods can differ by half an eV or more on such a carrier, even on one structure.", "The following capture's numbers are only for information, and aren't settled, since one of its two states isn't counted as stable. At a charge of −1 the defect can capture a hole from the valence-band top, which frees 7.35 eV. The atoms then move, by 1.2 amu^½ Å in mass-weighted distance, and give 1.26 eV to phonons, so the emission peaks at 6.09 eV. Of that relaxation, 0.51 eV is the correction for the cell's size, mostly for the ions' polarisation beyond it. The motion and its forces are only those within the cell. By the forces that set off that motion, the phonons' mean energy is 76 meV, and so the Huang–Rhys factor is 16. That makes the band 0.73 eV wide at half its height in the cold, and 0.77 eV at 300 K. The two states' parabolas cross 7.4 eV up, which is the classical barrier to capture without light. Any error in DD-RSH-CAM's gap passes into these energies. This capture is at the level (0/−1), 7.35 eV above the valence-band top and 1.21 eV below the conduction-band bottom. That isn't among the levels above, since the state at a charge of 0 misses being stable by 0.03 eV where it comes nearest. In that state, with one unpaired electron and 40% of the atoms' spin on one In, it has 6 O at 2.24 Å, where Mg had 6 O at 2.10 Å.", "No starting structure put a second electron into the first one's distortion, so a state with two may lie lower than any here, which would deepen its level or add one.", "The functionals r²SCAN, HSE06 and DD-RSH-CAM agree that this defect can turn positive (a donor level), but not on whether it can also turn negative (an acceptor level): in r²SCAN it is stable at a charge of +1 and 0; in HSE06 at +1, 0 and −1; in DD-RSH-CAM at +1 and −1. A level counts here however deep it is, and needn't dope the crystal. Further charges may be stable in each. No level has a value in two of them. These results aren't independent: each hybrid starts from r²SCAN's structures and spins and tries no other charge, and r²SCAN takes HSE06's band edges.", "Across a series of dopants on Mg's site in this crystal, r²SCAN and HSE06 mostly agree on the trend of the levels that both give as values. Among 6 dopants, 26 pairs of those levels have the same charges and lie at least 5% of the gap apart in some functional, and both put 25 of these pairs in the same order. That leaves out any level that one of them doesn't settle, on which they may agree less. On whether a dopant can turn positive, negative, both or neither anywhere in the gap, they agree for 7 of the 9 whose stable charges both give. DD-RSH-CAM has too few of those levels to be compared.", "The remaining notes are on the crystal's structure and ground state.", "Learned potentials relaxed some other structures of this formula and put them higher, and DFT didn't calculate them, so one may still be lower."]}, "run_times": {"this_property": ["Our DFT code, r²SCAN DFPT permittivity and Born charges with their ground state (2 atoms, 8×8×8 k-mesh, further k-points of its own for the field's response): 7 s on 4 vCPUs (Intel Xeon).", "Our DFT code, RPA@r²SCAN dielectric matrix at one q-point with its ground state (2 atoms, 3×3×3 k-mesh, 167 empty bands, 150 eV screening cutoff): 1 s on 4 vCPUs (Intel Xeon).", "Our DFT code, DD-RSH-CAM single point (2 atoms, 7×7×7 k-mesh): 2 s on 16 vCPUs (Intel Xeon).", "Our DFT code, r²SCAN single point (2 atoms, 8×8×8 k-mesh): 4 s on 4 vCPUs (Intel Xeon).", "Our DFT code, HSE06 single point (2 atoms, 7×7×7 k-mesh): 2 s on 16 vCPUs (Intel Xeon).", "Our DFT code, r²SCAN single point with band energies (2 atoms, 10×10×10 k-mesh, bands at 4 k-points): 6 s on 4 vCPUs (Intel Xeon).", "Our DFT code, r²SCAN DFPT Γ-point phonons, permittivity and Born charges with their ground state (2 atoms, 8×8×8 k-mesh, further k-points of its own for the field's response): 7 s on 4 vCPUs (Intel Xeon).", "pydefect, finite-size charge corrections, 18 runs: 2 to 4 s each on 4 vCPUs (AMD EPYC), summing to 52 s.", "Its runs, timed or not, include those on the perfect crystal, and the semilocal search for the defect's structures."]}}